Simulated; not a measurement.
{"title": "A matched pair for the selective deposition of Mo: Mo(CO)₆, with no inhibitor, on Mo(110) and on methoxylated cristobalite", "precursor": "Mo(CO)₆ [hexacarbonylmolybdenum]", "co-reactant": "H₂ [hydrogen]", "series": ["Selective deposition: each precursor, with no inhibitor, on two surfaces. The first is bare Mo(110), and the second is α-cristobalite SiO₂(101) with 4.9 OCH₃ per nm²", "Selective deposition: Mo(CO)₆ [hexacarbonylmolybdenum], with no inhibitor, on two surfaces. The first is bare Mo(110), and the second is each member in turn"], "method": "Plane-wave PAW DFT, on periodic slabs. Learned potentials quenched any glass and proposed the poses and paths, and r²SCAN+rVV10 refined the lowest, so it gives the structures, bond lengths and charges. The other functionals' energies are single points on those structures, with hybrids only where the slab has a gap. A lower pose or path may exist, and only a few sorts of first reaction were searched.", "known_errors": "Such calculations failed our test of whether they predict a measured selectivity. A kinetic rule, which we fixed beforehand, turned their energies into a call of growth on one surface, on the other, or with no selectivity. It was right for 22 of 50 published cases (44%), where always saying “no selectivity” is right for 25. Of the 25 selective cases it got 6 and had 3 backwards, and it called 9 of the other 25 selective. Where all the functionals agreed it was right for 19 of 38. On 24 further cases it got 11, as does that same guess. This tests the slabs, the energies and that rule together, and says nothing of any one energy's accuracy. The simpler comparisons of rates that are given here weren't tested themselves, and neither they nor the methods' agreement should be read as a forecast of whether or where a film grows. Each surface is one small, ideal patch, which is taken to stay as it is. A rate is that of the most reactive site that was found, however scarce, so a face with few such sites can seem as reactive as one with many. Steps, grain boundaries, dirt, later reactions, the precursor's decomposition in the gas and the growth of nuclei are left out, so a ratio of first steps' rates isn't a film's selectivity. This method's transition states missed our check against measurements: r²SCAN+rVV10 put 18 of 19, mostly of small molecules on silicon and metals, lower against the gas than experiments do, and was off by 0.38 eV on average (76% of their mean size, or 3.7 decades in a rate at 250 °C), and rev-vdW-DF2 by 0.30 eV (59%). A second check judged r²SCAN+rVV10's mean errors by pass marks that we fixed beforehand. Its measurements are mostly of small molecules, and its desorptions mostly of weakly bound ones, near 200 K. The 55 free-energy barriers to desorption from metals were 22% off, mostly too high, which passes, but is no better than guessing one value for all (rev-vdW-DF2 was 30% off, mostly too low, and misses). Without Au and Ag r²SCAN+rVV10's error is 32%, which would miss. The 31 on bare oxides and graphite were 18% off, which passes (rev-vdW-DF2 was 29% off, and misses). The 20 prefactors of desorption were 1.5 decades off, mostly too high, which only just passes, but is no better than guessing one value for all. The 16 free-energy barriers to a first reaction on metals were 26% off, mostly too low, which misses (rev-vdW-DF2 was 26% off, mostly too low, and misses). The 14 free-energy barriers to a layer's decomposition on metals were 51% off, mostly too high, which misses, and is no better than guessing one value for all (rev-vdW-DF2 was 50% off, and misses). The worst was four times too high, in a perfect layer that left its fragments no free site, and 3 more layers gave no value. The 10 chances that a precursor reacts at a collision were 4.2 decades off, too high in 8, which misses, and is no better than guessing one value for all (rev-vdW-DF2 was 4.0 decades off, too high in 8, and misses). About half of those references are our estimates from the dose that saturates a face, whereas the calculation is for its best site. The 12 chances that H₂ or CH₄ reacts at a collision with a metal were 1.6 decades off, too high in 12, which passes (rev-vdW-DF2 was 1.0 decades off, too high in 10, and passes). The 43 full layers' densities were 27% off, which misses. On metals the outcome was right for 42 of 43 molecules that react on heating, and 18 of 27 that leave whole, which misses. Another 5 of its slowest cases hadn't ended. No rate was checked for a precursor of Mo, Ru or Hf, on a native oxide, or for any precursor on a layer.", "definitions": "Energies are electronic ones, in eV, with no zero-point term. A binding energy, a top and a reaction energy count from the surface and the molecule apart, and are negative where they lie lower. A reaction's top is its highest saddle, or what stands in for one, and its products may lie higher still. Its barrier is that top above the whole molecule's bound state, as it's given. No barrier was searched between that state and the gas or a path's start, so the desorption barrier is taken as the binding's size. A reaction's values are those of the site where its path was followed, and its product may lie lower at another. A table of the fastest reaction's rates takes each method's own fastest at each temperature. A star marks what is bound to the surface, and ·H a molecule or ligand that has taken up a hydrogen.", "rates": {"about": "Rates are by transition-state theory, from each named method's energies on r²SCAN+rVV10's structures, with a value for each temperature. The spread is the range of the methods' logarithms. rev-vdW-DF2 and optB88-vdW are close kin, so their agreement shows little. Gases are ideal, with their translation, rigid rotation, symmetry number and spin. Calculated vibrations are r²SCAN+rVV10's harmonic ones, of the whole molecule and of the surface's light atoms that it engages. A small imaginary one counts as real, and any under 50 cm⁻¹ is raised to that. Every site is taken to cover 0.2 nm², to match the calculated one, to ignore its neighbours and to trap each molecule that strikes it while it's empty. Desorption follows from that by detailed balance. “At once” marks a constant over kT/h, about 10¹³ s⁻¹, where this theory fails and no spread is given. A reaction's rate is how fast an unreacted site is converted for good, if that were its only reaction. A product can fall back until its by-product leaves, or until a further step uses it up, which is assumed to take a second. Only the time that a site spends unreacted is counted, so a rate can exceed that step's. An H atom that splits off an arriving molecule on a metal is assumed not to return. The rate includes the wait for a molecule, so it can't exceed the collisions, and methods that all reach that limit may still differ on the barrier. Tunnelling, other conformers and a weakly bound molecule's free gliding are left out, so the spread isn't the whole error. These are single steps on an ideal face, and not rates of growth.", "celsius": [150, 250, 350], "pressures_Pa": {"precursor": 10, "co-reactant": 100}}, "surfaces": {"Mo(110)": {"is": "bare Mo(110)", "work_function_eV": {"r²SCAN+rVV10": 4.74}}, "methoxylated cristobalite": {"is": "α-cristobalite SiO₂(101) with 4.9 OCH₃ per nm²", "slab's_band_edges_from_the_vacuum_eV": {"r²SCAN+rVV10": {"highest_filled": -6.72, "lowest_empty": -0.47}, "HSE06-D3(BJ)": {"highest_filled": -7.58, "lowest_empty": -0.55}}}}, "precursor_on_the_clean_surfaces": {"Mo(110)": {"cell": "1.12 nm², 64 atoms before the gas, 3×3 k-points and 540 eV", "doubts": ["Some of these results are doubtful; see the notes after them."], "whole_molecule": {"held_by": "9 bonds between its C and the face's Mo, 4 bonds between its Mo and the face's Mo and 5 bonds between its O and the face's Mo", "shortest_distances_Å": {"its C to the face's Mo": 2.02, "its Mo to the face's Mo": 2.69, "its O to the face's Mo": 2.12}, "its_most_stretched_bond": "Mo–C, by 22%", "bader_charge_of_the_bound_molecule_e": -3.18, "binding_energy_eV": {"r²SCAN+rVV10": -5.35, "rev-vdW-DF2": -4.77, "optB88-vdW": -4.51, "spread": "0.84 eV (16%)"}, "vibrations": "calculated", "desorption": {"log10_prefactor_per_second_at_250_C": 20.0, "log10_rate_constant_per_second": {"r²SCAN+rVV10": [-44.3, -32.0, -23.7], "rev-vdW-DF2": [-37.4, -26.4, -19.0], "optB88-vdW": [-34.3, -23.9, -16.9], "spread": [10.0, 8.1, 6.8]}}}, "fastest_reaction_by_r²SCAN+rVV10_at_250_C": {"equation": "Mo(CO)₆ → Mo(CO)₅* + CO*", "doubts": ["Some of these results are doubtful; see the notes after them."], "sort": "scission of its Mo–CO bond", "lengths_at_its_top_Å": {"Mo–C, parting": 2.7}, "bader_charge_of_the_gas's_atoms_at_its_end_e": -3.06, "barrier_eV": {"r²SCAN+rVV10": 0.04, "rev-vdW-DF2": 0.15, "optB88-vdW": 0.19, "spread": "0.15 eV"}, "top_eV": {"r²SCAN+rVV10": -5.31, "rev-vdW-DF2": -4.62, "optB88-vdW": -4.32, "spread": "0.99 eV (19%)"}, "reaction_energy_eV": {"r²SCAN+rVV10": -5.92, "rev-vdW-DF2": -5.3, "optB88-vdW": -5.03, "spread": "0.89 eV (15%)"}, "vibrations": "calculated", "log10_prefactor_per_second_at_250_C": 12.5, "notes_on_the_results": {"doubts": ["One of its bonds parts where no saddle was located, so its saddle is that of another stage.", "Its reaction energy is that of a lower form of the product, to which no way was calculated."]}}, "log10_rate_of_the_fastest_reaction_per_site_per_second": {"r²SCAN+rVV10": [4.2, 4.1, 4.1], "rev-vdW-DF2": [4.2, 4.1, 4.1], "optB88-vdW": [4.2, 4.1, 4.1], "spread": [0.0, 0.0, 0.0]}, "notes_on_the_results": {"doubts": ["The bound molecule has a bond far longer than in the gas (Mo–C, by 22%), so it's only loosely called whole."]}}, "methoxylated cristobalite": {"cell": "1.63 nm², 136 atoms before the gas, 1×1 k-points and 540 eV", "doubts": ["Some of these results are doubtful; see the notes after them."], "whole_molecule": {"held_by": "no bond or hydrogen bond, going by distances", "shortest_distances_Å": {"its O to the face's Si": 3.26}, "bader_charge_of_the_bound_molecule_e": -0.02, "binding_energy_eV": {"r²SCAN+rVV10": -0.52, "rev-vdW-DF2": -0.38, "optB88-vdW": -0.65, "HSE06-D3(BJ)": -0.54, "ωB97M-V": -0.55, "spread": "0.27 eV (52%)"}, "vibrations": "calculated", "desorption": {"log10_rate_constant_per_second": {"r²SCAN+rVV10": [12.1, "at once", "at once"], "rev-vdW-DF2": ["at once", "at once", "at once"], "optB88-vdW": [10.6, 11.8, 12.6], "HSE06-D3(BJ)": [11.9, 12.9, "at once"], "ωB97M-V": [11.7, 12.7, "at once"]}}}, "fastest_reaction_by_r²SCAN+rVV10_at_250_C": {"equation": "Mo(CO)₆ → Mo(CO)₅* + CO", "sort": "loss of its CO to the gas", "lengths_at_its_top_Å": {"Mo–C, parting": 2.85, "Mo–O, forming": 2.68}, "barrier_eV": {"r²SCAN+rVV10": 1.33, "rev-vdW-DF2": 1.43, "optB88-vdW": 1.34, "HSE06-D3(BJ)": 1.43, "ωB97M-V": 1.27, "spread": "0.16 eV (12%)"}, "top_eV": {"r²SCAN+rVV10": 0.81, "rev-vdW-DF2": 1.05, "optB88-vdW": 0.69, "HSE06-D3(BJ)": 0.89, "ωB97M-V": 0.72, "spread": "0.36 eV (44%)"}, "reaction_energy_with_the_by_product_in_the_gas_eV": {"r²SCAN+rVV10": 0.66, "rev-vdW-DF2": 0.87, "optB88-vdW": 0.58, "HSE06-D3(BJ)": 0.69, "ωB97M-V": 0.49, "spread": "0.38 eV (58%)"}, "desorption_barrier_of_the_by_product_eV": {"r²SCAN+rVV10": 0.11, "rev-vdW-DF2": 0.05, "optB88-vdW": 0.13, "HSE06-D3(BJ)": 0.07, "ωB97M-V": 0.08, "spread": "0.08 eV (73%)"}, "vibrations": "calculated", "log10_prefactor_per_second_at_250_C": 12.8}, "log10_rate_of_the_fastest_reaction_per_site_per_second": {"r²SCAN+rVV10": [-10.8, -8.8, -7.4], "rev-vdW-DF2": [-13.6, -11.1, -9.3], "optB88-vdW": [-9.4, -7.6, -6.4], "HSE06-D3(BJ)": [-11.8, -9.6, -8.1], "ωB97M-V": [-9.7, -7.9, -6.7], "spread": [4.2, 3.5, 2.9]}, "notes_on_the_results": {"doubts": ["The search for poses also met a reacted state (Mo(CO)₆ → MoC₅O₅* + CO(CH₃)*, with what it took from the face in brackets) at about -0.9 eV in r²SCAN+rVV10, below the bound molecule and every product on the surface that is given. No path to it is given, so the molecule may be held more firmly than these values and rates suggest."]}}}, "co_reactant_on_the_clean_surface": {"Mo(110)": {"cell": "1.12 nm², 64 atoms before the gas, 3×3 k-points and 510 eV", "whole_molecule": {"held_by": "2 bonds between its H and the face's Mo", "shortest_distances_Å": {"its H to the face's Mo": 1.88}, "its_most_stretched_bond": "H–H, by 17%", "bader_charge_of_the_bound_molecule_e": -0.17, "binding_energy_eV": {"r²SCAN+rVV10": -0.5, "rev-vdW-DF2": -0.4, "optB88-vdW": -0.35, "spread": "0.15 eV (30%)"}, "vibrations": "calculated", "desorption": {"log10_prefactor_per_second_at_250_C": 14.5, "log10_rate_constant_per_second": {"r²SCAN+rVV10": [9.2, 10.2, 10.9], "rev-vdW-DF2": [10.3, 11.1, 11.7], "optB88-vdW": [10.9, 11.6, 12.1], "spread": [1.7, 1.4, 1.2]}}}, "fastest_reaction_by_r²SCAN+rVV10_at_250_C": {"equation": "H₂ → H* + H*", "sort": "scission of its H–H bond", "lengths_at_its_top_Å": {"H–H, parting": 1.06}, "bader_charge_of_the_gas's_atoms_at_its_end_e": -0.98, "barrier_eV": {"r²SCAN+rVV10": 0.05, "rev-vdW-DF2": 0.07, "optB88-vdW": 0.08, "spread": "0.03 eV"}, "top_eV": {"r²SCAN+rVV10": -0.45, "rev-vdW-DF2": -0.34, "optB88-vdW": -0.27, "spread": "0.18 eV (40%)"}, "reaction_energy_eV": {"r²SCAN+rVV10": -1.62, "rev-vdW-DF2": -1.41, "optB88-vdW": -1.33, "spread": "0.29 eV (18%)"}, "vibrations": "calculated"}, "log10_rate_of_the_fastest_reaction_per_site_per_second": {"r²SCAN+rVV10": [6.3, 6.2, 6.2], "rev-vdW-DF2": [6.3, 6.2, 6.1], "optB88-vdW": [6.2, 6.2, 6.1], "spread": [0.1, 0.0, 0.1]}}}, "comparison": {"about": "These are calculated steps on ideal slabs, and no forecast of whether or where a film grows, even where the methods agree. A rule that we built on such steps called 22 of 50 published cases of selective deposition rightly (44%), where always saying “no selectivity” gets 25. What follows comes from the same states as the rates above. The precursor's uptake is how often an empty site gains it for at least a second. Where the bound molecule stays that long, every collision is assumed to count, less any that a calculated saddle before that state turns back. Otherwise it's the collisions times the chance of its likeliest reaction that leaves its central atom there. It has a range where a product can fall back or carry that atom off, or where the whole molecule, if it ignored its neighbours, would fill most sites but leaves within a second, as the further step that uses that state up takes a second or no time. Where r²SCAN+rVV10 has a by-product leave within that second, its calculated exit is the further step, and gives no range.", "log10_of_the_precursor's_uptake_on_Mo(110)_over_that_on_methoxylated cristobalite": {"r²SCAN+rVV10": [15.0, 12.9, 11.5], "rev-vdW-DF2": [17.8, 15.2, 13.4], "optB88-vdW": [13.6, 11.8, 10.6], "spread": [4.2, 3.4, 2.8]}, "at_250_C": "By r²SCAN+rVV10, on Mo(110) the precursor binds by 5.4 eV and stays, and is assumed to be taken up at every collision, which is an upper limit, as any barrier on its way in is left out. On Mo(110) its bound state already has a bond far longer than in the gas, and so is partly reacted. On methoxylated cristobalite the precursor is taken up by reacting (Mo(CO)₆ → Mo(CO)₅* + CO), at about 10^-9 s⁻¹. On methoxylated cristobalite a reaction whose path wasn't found could be faster. Its calculated uptake is at least tenfold faster on Mo(110) by all 3 methods."}, "run_times": {"about": "Measured hours of all the calculations that this pair draws on, most of which other records share. A card is a GPU.", "programs": ["dft", "dft", "PET-MAD-S 1.6.0", "dft-python", "simple-dftd3 1.7"], "r²SCAN+rVV10": {"core_hours": 301.72}, "rev-vdW-DF2": {"core_hours": 16.87}, "optB88-vdW": {"core_hours": 17.96}, "HSE06-D3(BJ)": {"core_hours": 21.13}, "ωB97M-V": {"core_hours": 56.39, "card_hours": 0.01}, "searches, and other runs": {"core_hours": 93.51, "card_hours": 0.07}}}